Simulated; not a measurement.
{"formula": "CaB2S4", "space_group": "Pbcn", "property": "spin–orbit splittings at the band edges", "method": {"name": "r²SCAN with spin–orbit coupling", "program": "dft", "known_error": "In our tests on 11 semiconductors with no atom heavier than tellurium, r²SCAN's split-off energies were typically 5% under the measured ones (in Carrier and Wei, arXiv:cond-mat/0403409), while its gaps are usually too narrow, and its spin splittings have had only one test against measurement (Sakano et al., arXiv:1205.3005)."}, "notes": ["The bands, and so the gap, were made self-consistent with spin–orbit coupling, with no atom moved.", "The crystal has an inversion, which with time reversal keeps every level twofold, so no band's spins are split.", "Coordinates of k are in the reciprocal axes of the conventional cell.", "The remaining notes are on the crystal's structure and ground state.", "The gap in r²SCAN is typically 20 to 30% too narrow, by our tests."], "structure": {"cell": {"a": 14.391, "b": 5.374, "c": 7.407}, "sites": [["Ca", "4c", 0, 0.2151, 0.25], ["B", "8d", 0.1949, 0.1617, 0.5906], ["S", "8d", 0.0791, 0.2772, 0.5975], ["S", "8d", 0.1936, 0.1796, 0.0879]], "relaxed_in": "r²SCAN", "starting_structure": "a calculated one from the Open Quantum Materials Database"}, "values": {"r²SCAN_gap_without_the_coupling_eV": 2.38, "r²SCAN_gap_with_the_coupling_eV": 2.38, "valence_top_at": "zone-boundary point k = (0, 0, 0.5)", "conduction_bottom_at": "near k = (0, 0, 0.33)", "valence_spin_splitting_meV": 0, "valence_spin_splitting_coefficient_α_eV_Å": 0, "conduction_spin_splitting_meV": 0, "conduction_spin_splitting_coefficient_α_eV_Å": 0}, "ground_state": {"method": "r²SCAN", "program": "dft", "energy_above_hull_meV_per_atom": 55, "magnetic_order": "none"}, "notes_on_the_results": {"notes": ["Without the coupling, neither edge is a threefold level that lies clear of the other bands, so no split-off energy is given.", "The remaining notes are on the crystal's structure and ground state.", "Another structure of this formula, one built by analogy with a form of CaGa₂S₄, in space group Cccm, lies 55 meV per atom below the crystal."]}, "run_times": {"this_property": ["r²SCAN+SOC single point with band energies (28 atoms, 24 k-points, with a search for the band edges over many further k-points): 15 s on 16 vCPUs (AMD EPYC)."]}}